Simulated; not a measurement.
{"formula": "MgCdTe2", "space_group": "Cm", "property": "point defect", "of": {"defect": "Mg vacancy", "site": ["Mg", "2a", 0.2507, 0, 0.7508]}, "method": {"name": "r²SCAN+rVV10 supercell at one k-point, searched from several starting structures in PBEsol, corrected for its size, and set against HSE06's band edges", "program": "VASP 6.6.1, with our DFT code for the band edges and the permittivity, and pydefect 0.10.1 for the correction", "known_error": "This sort of defect wasn't checked systematically, but donors' levels deeper than 0.1 eV were 0.4 eV from measured ones on average, and anion vacancies' 0.6 eV, and localised holes were up to 0.8 eV too deep; formation energies were 0.5 eV off for Schottky and Frenkel pairs, nearly all in halides, and a like calculation of neutral oxygen vacancies was 0.8 eV off."}, "notes": ["Charges from +4 to −2 were calculated, in a supercell of 48 atoms whose images lie 12.1 Å apart. There, at one mean-value k-point, away from Γ, VASP relaxed 39 defect structures with PBEsol, and then, with r²SCAN+rVV10, the best at each charge that the defect held. A relaxation stops, often at its first step in the second functional, once it is predicted to gain under 4 meV more in the first or 8 meV in the second, and that gain is counted. One that runs out of steps may have up to 50 meV left. The size correction (after Kumagai and Oba) uses a static permittivity of 8.6 to 8.7 by axis. Of two sites it is on the one that is lowest at a charge of −2, by 0.00 eV in PBEsol. Its other charges were started only there, and on another site its levels may differ.", "At a charge of 0 or above, the vacancy's holes can bond the anions around it in many ways. So further starting structures brought those anions together, or moved one towards the empty site. The most promising new structures, if any, were also relaxed in r²SCAN+rVV10, and count where it finds them clearly lower. A still lower one isn't ruled out.", "The remaining notes are on the crystal's structure and ground state.", "The gap in r²SCAN+rVV10 is typically 20 to 30% too narrow, by our tests.", "With spin–orbit coupling a gap in r²SCAN+rVV10 is usually too narrow, so it needn't be nearer the real one than the gap without."], "caution": "Some of these results are doubtful; see the notes after them.", "structure": {"cell": {"a": 15.197, "b": 4.586, "c": 7.92, "beta": 100.07}, "sites": [["Mg", "2a", 0, 0, 0], ["Mg", "2a", 0.2507, 0, 0.7508], ["Cd", "2a", 0.5011, 0, 0.5003], ["Cd", "2a", 0.7504, 0, 0.2471], ["Te", "2a", 0.065, 0, 0.6922], ["Te", "2a", 0.3123, 0, 0.4398], ["Te", "2a", 0.5613, 0, 0.1826], ["Te", "2a", 0.814, 0, 0.9322]], "relaxed_in": "r²SCAN+rVV10", "starting_structure": "a calculated one from the Alexandria database"}, "values": {"host_band_gap_eV": 2.39, "stable_charges": [2, -1, -2], "further_charges_may_be_stable": true, "transition_levels": [{"charges": "+2/-1", "above_valence_band_eV": null, "below_conduction_band_eV": null}, {"charges": "-1/-2", "above_valence_band_eV": 1.06, "below_conduction_band_eV": 1.33, "kind": "hole localised at the defect"}], "formation_energy_with_fermi_level_at_valence_band_top_eV": {"+2": 1.54, "0": 2.29, "-1": 2.66, "-2": 3.72}, "formation_energy_with_fermi_level_in_mid_gap_eV": 1.33, "growth_for_these_energies": {"favours_the_defect": "most", "chemical_potentials_from_elements_at_0_K_eV": {"Mg": -1.97}, "in_equilibrium_with": ["solid MgTe from the Materials Project", "solid MgTe₂ from the Materials Project"]}, "opposite_growth": {"chemical_potentials_from_elements_at_0_K_eV": {"Mg": -1.02}, "in_equilibrium_with": ["elemental Cd", "solid CdTe from the Materials Project", "solid MgTe from the Materials Project"], "adds_to_formation_energy_eV": 0.94}, "unpaired_electrons": {"+2": 0, "-1": 1, "-2": 0}, "capture_of_a_carrier": {"charge_before": -1, "captures": "electron", "zero_phonon_line_eV": 1.33, "relaxation_energy_eV": 0.33, "mean_phonon_energy_meV": 11, "huang_rhys_factor": 29.4, "classical_barrier_to_nonradiative_capture_eV": 0.76, "emission_peak_if_radiative_eV": 1.0, "emission_width_at_300_K_eV": 0.31}}, "ground_state": {"method": "r²SCAN+rVV10", "program": "our DFT code", "energy_above_hull_meV_per_atom": 2, "magnetic_order": "none"}, "notes_on_the_results": {"notes": ["Aligned by the mean electrostatic potential, HSE06's valence-band top lies 0.25 eV below r²SCAN+rVV10's, and its conduction-band bottom 0.10 eV above r²SCAN+rVV10's, whose gap is 2.04 eV with the supercell's settings. These values leave out spin–orbit coupling, which narrows the ground state's gap by 0.25 eV. Unless it is said below, a deep level stays put while those edges move, so its depth changes by that edge's shift.", "The level (+2/−1) isn't settled, since if the localised hole comes out too deep, it comes out too near the valence band. The crossing (+2/−2) doesn't depend on that, and lies 0.55 eV above the valence-band top. At the level (−1/−2) the hole is localised on a single Te (one with 3 Cd neighbours). Its energy is taken from the orbital that it empties, in the distorted cell with that orbital filled, since r²SCAN would spread it out, and moves with the valence-band top from r²SCAN to HSE06.", "At a charge of −2, its 4 nearest Te (at first 2.78 Å away) move about 0.2 Å inwards. At a charge of +2, one Te atom nearby moves 3.4 Å, into the empty site, and then has 3 Te at 2.94 to 2.97 Å. At a charge of −1 the defect has the localised hole. 61% of its orbital is on one Te. The Te's 3 bonds to Cd, of 2.77 Å, lengthen by 0.08 Å. The Te moves 0.41 Å relative to those neighbours.", "At a charge of 0 it or the atoms near it can rearrange, but the best such structure that was found misses being stable by 0.01 eV where it comes nearest: its 4 nearest Te (at first 2.78 Å away) move by 0.2 to 0.7 Å inwards, and two Te have formed a bond of 2.85 Å.", "These energies put the crystal 2 meV per atom above its competing phases of other formulas, which is within the functional's error, so it is taken as level with them, which narrows the chemical potentials' range or fixes them.", "At a charge of −1 the defect can capture an electron from the conduction-band bottom, which frees 1.33 eV. The atoms then move, by 7.0 amu^½ Å in mass-weighted distance, and give 0.33 eV to phonons, so the emission peaks at 1.00 eV. Of that relaxation, 0.05 eV is the correction for the cell's size, mostly for the ions' polarisation beyond it. The motion and its forces are only those within the cell. By the forces that set off that motion, the phonons' mean energy is 11 meV, and so the Huang–Rhys factor is 29. That makes the band 0.14 eV wide at half its height in the cold, and 0.31 eV at 300 K. The two states' parabolas cross 0.76 eV up, which is the classical barrier to capture without light. Any error in HSE06's gap passes into these energies. Stiff modes rule the phonons' mean energy, so the Huang–Rhys factor is a lower bound. In our tests in GaN, this method's emission peaks were 0.15 to 0.9 eV too low.", "These numbers aren't settled, and are only for information. Counted from the valence-band top, the runs put the level (+2/−1) at 0.38 eV.", "With the Fermi level less than 0.53 eV below the conduction-band bottom its energy is below zero, so it would form until it had pushed the Fermi level back.", "At a charge of +2 it has in effect become Te on Mg's site beside a vacancy of Te. No barrier to that change was calculated, so a plain vacancy may persist, with other levels. Only the nearest neighbours are listed, so longer bonds may be left out."]}, "run_times": {"this_property": ["Our DFT code, r²SCAN single point, 2 runs (8 atoms): 9 s (36 k-points) and 25 s (128 k-points) on 4 vCPUs.", "Our DFT code, r²SCAN single point with band energies (8 atoms, 36 k-points, bands at 100 k-points): 13 s on 16 vCPUs (AMD EPYC).", "Our DFT code, r²SCAN single point with band energies, 4 runs (8 atoms): from 8 s (36 k-points, bands at 10 k-points) to 24 s (80 k-points, bands at 4 k-points) on 4 vCPUs (AMD EPYC), summing to 51 s.", "Our DFT code, HSE06 single point with band energies (8 atoms, 36 k-points, bands at 1 k-point): 64 s on 16 vCPUs (AMD EPYC).", "Our DFT code, r²SCAN DFPT Γ-point phonons, permittivity and Born charges with their ground state (8 atoms, 72 k-points, further k-points of its own for the field's response): 1.8 min on 16 vCPUs (AMD EPYC).", "pydefect, finite-size charge corrections, 40 runs: 2 to 4 s each on 4 vCPUs (AMD EPYC), summing to 1.7 min.", "Its runs, timed or not, include those on the perfect crystal, and any on an element, but not those behind its hull of competing phases."]}}